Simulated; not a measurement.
{"formula": "Rb4Cu3Cl10", "space_group": "I4/mmm", "property": "magnetic ground state among collinear orders", "method": {"name": "r²SCAN+rVV10", "program": "dft", "known_error": "On oxides and halides that come out as metals without a U in our tests, it told rightly whether a magnet has a net moment or is an antiferromagnet in 25 of 44, and gave moments to 32 of 38 that have no magnetic order. Its competing phases and elements may have used any of our builds. Put on one zero, their energies agreed within 0.13 meV per atom in nine of ten, but about one magnetic run in fifty ended in another state."}, "notes": ["The moments are spins alone, and a site's is that within a sphere whose radius is about 0.4 of its atom's shortest bond.", "A label such as Cu1 counts that element's sites, in the structure's order.", "Without a U, r²SCAN+rVV10 can turn an insulating oxide or halide with moments into a metal.", "r²SCAN+rVV10 can give a metal moments that are too large, or that the real one lacks, and can choose the wrong order."], "caution": "Some of these results are doubtful; see the notes after them.", "structure": {"cell": {"a": 4.837, "c": 34.873}, "sites": [["Rb", "4e", 0, 0, 0.2997], ["Rb", "4e", 0, 0, 0.4323], ["Cu", "2a", 0, 0, 0], ["Cu", "4e", 0, 0, 0.1378], ["Cl", "4c", 0, 0.5, 0], ["Cl", "4e", 0, 0, 0.0688], ["Cl", "4e", 0, 0, 0.2062], ["Cl", "8g", 0, 0.5, 0.1359]], "relaxed_in": "r²SCAN+rVV10", "starting_structure": "a calculated one from the Alexandria database"}, "values": {"magnetic_order": "ferrimagnetic", "kind_of_order_is_decided_in_this_method": false, "net_moment_μB_per_formula_unit": 0.92, "magnetisation_T": 0.026, "site_moments_μB": {"Cu1": -0.27, "Cu2": 0.41, "Cl1": -0.04, "Cl3": 0.06, "Cl4": 0.07}, "spin_polarisation_at_fermi_level_percent": -22, "list_of_orders": [{"order": "parallel spins (0.3 μB on only 2/3 of the Cu)", "energy_meV_per_magnetic_atom": 0}, {"order": "spins opposed in all of the Cu1–Cu2 pairs at 4.81 Å, none of the Cu1–Cu1 pairs at 4.83 Å, none of the Cu2–Cu2 pairs at 4.83 Å and all at 8.55 Å", "energy_meV_per_magnetic_atom": 0.0}, {"order": "spins opposed in half of the Cu1–Cu2 pairs at 4.81 Å, none of the Cu1–Cu1 pairs at 4.83 Å, none of the Cu2–Cu2 pairs at 4.83 Å and all at 8.55 Å", "energy_meV_per_magnetic_atom": 0.9}]}, "ground_state": {"method": "r²SCAN+rVV10", "program": "dft", "energy_above_hull_meV_per_atom": 15}, "notes_on_the_results": {"notes": ["By their coarse meshes of k-points, the list's energies can be several meV off.", "The polarisation is averaged over about 0.1 eV, and is negative since it favours the minority spin.", "The magnetic order is undecided, since the lowest states are too close to rank with confidence. One of them has opposed spins and no net moment, and the values are for another. Spins are opposed in all of the Cu1–Cu2 pairs at 4.80 Å and in none of the Cu1–Cu1 pairs at 4.84 Å. The pairs that Cl bridges at over 140° are Cu–Cl–Cu at 4.80 Å (180°), all opposed; and Cu–Cl–Cu at 4.84 Å (177 to 180°), all parallel.", "This is the lowest state found from ten collinear starts. The list's distances and energies, per Cu, are from rougher runs with fewer k-points, on the structure relaxed from parallel spins. The order that ends lowest has all of Cu1–Cu2 at 4.81 Å, none of Cu1–Cu1 at 4.83 Å, none of Cu2–Cu2 at 4.83 Å and none at 8.55 Å opposed. With the two compared states relaxed and with the full k-points, this state lies 0.2 meV per Cu below the state that parallel spins led to. The list leaves out further states, from +13.0 up."]}}